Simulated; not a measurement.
{"formula": "TiMoFe4", "space_group": "F-43m", "property": "Bader charges", "method": {"name": "r²SCAN, with Bader's analysis of the density", "program": "our DFT code", "known_error": "In our tests on over 100 crystals, our DFT code's and VASP's mean charges of an element differed by 0.01 e in the median, and by about 0.3 e at most, in perchlorates, where our DFT code's match a calculation with all the electrons."}, "notes": ["A Bader charge is not an oxidation state: in a salt it's usually smaller, and in an alloy it also counts how the atoms share the space.", "Our own script averages the atoms' charges, and gives any maximum of the density on a bond between two like atoms of a non-metal or metalloid to those atoms.", "Electrons between the atoms, as in an electride, count as an atom's unless the density has a maximum there.", "The remaining notes are on the crystal's structure and ground state.", "r²SCAN puts the magnetic metals Cr, Fe and Co too low in energy beside many of their compounds, so one that has been made can seem unstable, most of all where that element is among its competing phases.", "r²SCAN can give a metal moments that are too large, or that the real one lacks, and can choose the wrong order."], "structure": {"cell": {"a": 6.801}, "sites": [["Ti", "4a", 0, 0, 0], ["Mo", "4c", 0.25, 0.25, 0.25], ["Fe", "16e", 0.6247, 0.6247, 0.6247]], "relaxed_in": "r²SCAN", "starting_structure": "a calculated one from the Alexandria database"}, "values": {"mean_charges_e": {"Ti": 1.4, "Mo": -0.01, "Fe": -0.35}, "mean_basin_volumes_Å3": {"Ti": 10.1, "Mo": 17.5, "Fe": 12.8}}, "ground_state": {"method": "r²SCAN", "program": "our DFT code", "energy_above_hull_meV_per_atom": 123, "magnetic_order": "ferromagnetic"}, "run_times": {"this_property": ["Our DFT code, r²SCAN single point with Bader charges (6 atoms, 10×10×10 k-mesh, spin-polarised): 47 s on 4 vCPUs (AMD EPYC)."]}}